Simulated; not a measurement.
{"formula": "YB6", "space_group": "Pm-3m", "property": "sound speeds, the Debye temperature, and rough estimates of the thermal conductivity", "method": {"name": "Christoffel's equation for sound, starting from the crystal as relaxed in r²SCAN+D3", "program": "dft", "run_in": "r²SCAN+D3", "by_quantity": ["Debye temperature, longitudinal speed of sound, transverse speed of sound: r²SCAN+D3, from the elastic constants"], "in_general": "The elastic constants, from strained cells in the ground state's own method, give the speeds and the Debye temperature. Cahill's model gives the conductivity of a glass, and Slack's formula a rough one for the crystal, with no scattering calculated and the anharmonicity guessed from Poisson's ratio. In our test on 51 measured crystals, with r²SCAN's elastic constants, Slack's was typically off by a factor of 2.6, either way. The ground state's own program gives the stresses. Our own scripts fit the elastic constants to them, and apply the published formulas."}, "values": {"longitudinal_sound_speed_of_a_polycrystal_in_km/s": 8.92, "shear_sound_speed_of_a_polycrystal_in_km/s": 4.83, "Debye_mean_of_the_sound_speeds_in_km/s": 4.91, "highest_sound_speed_in_any_direction_in_km/s": 11.41, "lowest_sound_speed_in_any_direction_in_km/s": 3.25, "acoustic_impedance_of_a_polycrystal_in_MRayl": 33.6, "Debye_temperature_from_the_elastic_constants_in_K": 687, "least_lattice_thermal_conductivity_at_300_K_by_Cahill's_model_in_W/(m_K)": 1.57, "lattice_thermal_conductivity_at_300_K_by_Slack's_formula_in_W/(m_K)": null}, "structure": {"cell": {"a": 4.075}, "sites": [["Y", "1a", 0, 0, 0], ["B", "6f", 0.1988, 0.5, 0.5]], "relaxed_in": "r²SCAN+D3", "starting_structure": "a calculated one from the Materials Project"}, "notes_on_the_results": {"notes": ["Sound, from the elastic constants by the DFT code's r²SCAN+D3: in a polycrystal 8.92 km/s lengthwise and 4.83 in shear, from a bulk modulus of 183 GPa, a shear modulus of 88.0 GPa and a density of 3.77 g/cm³. Its acoustic impedance is 33.6 MRayl.", "The three waves' speeds in km/s are 11.41, 3.25 and 3.25 along a. Over all directions they range from 3.25 to 11.41.", "Debye temperature: 687 K, from a mean speed of 4.91 km/s, which is over the single crystal's directions and weights the slowest waves most.", "Cahill's model gives 1.57 W/(m K) at 300 K for the conductivity that its lattice would have as a glass, which is roughly the least that it could have.", "In r²SCAN+D3 it is a metal, whose electrons carry and scatter heat, so Slack's estimate is left out."]}, "run_times": {"this_calculation": ["r²SCAN+D3 relaxation in a fixed cell for the elastic constants, 2 runs (7 atoms, 17×17×17 k-mesh, 5 steps): 20 to 27 s each on 16 vCPUs (AMD EPYC)."]}}